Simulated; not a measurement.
{"material": "amorphous SiO₂/largely crystalline HfO₂ with an oxide layer of Sr, at 3.6×10¹⁴ cations/cm²", "family": "thinner and thicker dipole layers between amorphous silica and largely crystalline hafnia", "design": {"dopant": "Sr", "codopant": null, "share": 50, "cations": 4}, "added_cations_1e14_per_cm2": {"Sr": 3.63}, "method": "Learned potentials made this structure. NEP89 quenched the two films, and PET-MAD relaxed them, and then, with every mass set to 25 u, melted the middle of the stack at 5000 K, held it at 3200 K for 4.5 ps, cooled it to 1400 K in 9 ps and then to 100 K, and relaxed it. r²SCAN at 500 eV (PAW, Γ point, dipole correction) then relaxed it for up to 12 steps, towards 0.12 eV/Å. Atoms tagged 0 stayed where the potentials put them, and those tagged 2 moved as one body. The undoped stacks' and crystalline oxides' values were calculated beforehand in the DFT code, with the same PAW files. A threshold shift is the vacuum step of a blank, which is the same stack with a layer of HfO₂, less this stack's. The blank's layer has as many cations as this one. What HSE06 adds to the blank is taken from a blank with eight. No cell was tested for whether bonds still join the silica to the hafnia.", "check_against_measurements": "At this dose the method failed its check. With La, Al and Y, mean shifts from the blank were 0.165 V off, where predicting no shift gives 0.166, though the three came out in the measured order. From the stack with no layer, which wasn't the check's zero, they were 0.05 V off. The measured values were interpolated or scaled from other doses, and the other elements and quantities are unchecked at this one. Measured with Sr alone, in other stacks: the most negative of five caps of unknown dose (Kirsch et al., Applied Physics Letters, 2008), whose shifts were 0.25 to 0.6 V in size (Sivasubramani et al., VLSI Symposium 2007).", "limits": "There is no silicon channel, gate metal or fixed charge, and the layer was put at the interface by hand. The potentials have no explicit long-range electrostatics. PET-MAD's energies favour large dipoles more than r²SCAN's do, so it probably exaggerates differences between layers. The slab's free faces can set its gap. The melt's height is fixed by an assumed volume for each oxide, which the added thickness mostly repeats.", "note": "This is one small glass. Its step scatters from glass to glass by 0.6 to 1.2 V, depending on the layer, so only the mean of many is a prediction. A state's shares are as the DFT code divides it among the atoms, and another division would give other shares.", "zero_of_the_shifts": "The blank only adds HfO₂ to HfO₂, which should shift nothing, yet its vacuum step lies 0.21 ± 0.05 V from that of the stack with no layer, for an unknown cause. So the zero of these shifts is unsure by about that much, and those from the blank were mostly more negative than the measured ones.", "threshold_shift_of_all_cells_V": {"mean": -0.639, "standard_error": 0.076, "cells": 128, "mean_from_the_stack_with_no_layer": -0.425}, "r2SCAN": {"vacuum_step_hafnia_less_silica_eV": -1.547, "slab_gap_eV": 4.041, "highest_filled_state_shares": {"Si": 0.04, "O": 0.94, "Hf": 0.0, "Sr": 0.01}, "lowest_empty_state_shares": {"Si": 0.0, "O": 0.4, "Hf": 0.6, "Sr": 0.0}, "threshold_shift_V": -0.411, "largest_force_left_eV_per_angstrom": 0.095, "dopants": {"Sr": {"effective_coordination_number": 4.2, "oxygen_bond_angstrom": 2.494, "share_of_its_oxygens_on_Si": 0.65, "share_of_its_oxygens_on_Hf": 0.65}}, "Si_O_Si_bridges": 42, "oxygens_on_one_Si": 12, "O_O_bonds": 0}, "structure_from_the_learned_potentials": {"cell_angstrom": [10.5, 10.5, 28.0], "elements": "Si Si Si O Si O Si O O O O Si Si Si Si O O Si O Si Si O O Si O Si O O Si O O Si O Si O Si Si O Si Si Si O O O O O O O O Si O O O O Si O O O O O O O O O O O O O O O O O O Hf Hf O O O O O O O O O Hf O O O O O O O O Hf O O O Hf O Hf O O Hf O Hf Hf Hf O O O Hf O O Hf Hf O O Hf O O Hf Hf O O O Hf Hf O O Hf Hf O Hf O O O O Hf Hf O O Hf O O O Sr Sr Sr O O Sr O", "tags": "10111100011101110101110110100110100001000111000001010100100100000101011121111211211122212221211122121122112222222211222211212111121121211212122111111111", "positions_angstrom": [[4.353, 7.096, 13.966], [4.583, 10.281, 6.32], [4.511, 6.104, 10.774], [0.607, 2.502, 10.509], [10.165, 8.394, 12.316], [8.548, 3.594, 10.257], [7.96, 3.932, 8.705], [3.571, 0.845, 5.562], [2.392, 4.998, 7.824], [0.439, 8.263, 15.186], [5.72, 6.815, 9.903], [6.912, 3.218, 15.163], [2.43, 1.911, 6.079], [2.008, 1.946, 11.106], [4.661, 2.995, 10.736], [2.811, 0.915, 10.092], [4.439, 0.126, 7.923], [1.258, 7.104, 14.348], [9.932, 1.533, 7.578], [8.699, 1.604, 13.648], [9.499, 2.327, 10.709], [4.591, 6.662, 12.307], [4.771, 2.489, 9.1], [0.898, 0.591, 13.825], [5.125, 4.572, 10.859], [3.667, 1.329, 8.724], [3.149, 6.318, 9.96], [2.744, 3.464, 5.65], [8.448, 7.494, 6.876], [8.681, 8.025, 12.823], [1.089, 5.594, 14.986], [3.612, 7.319, 6.607], [5.424, 8.279, 14.263], [7.721, 10.218, 6.138], [0.664, 5.128, 5.958], [2.115, 6.365, 8.655], [6.062, 6.389, 8.345], [9.309, 1.951, 12.222], [2.249, 4.91, 6.199], [8.604, 1.15, 8.432], [9.87, 1.815, 5.974], [9.899, 3.411, 16.886], [10.244, 8.446, 10.688], [8.654, 6.345, 10.23], [9.361, 3.34, 5.637], [0.924, 1.578, 5.509], [7.606, 2.42, 8.247], [9.434, 7.773, 8.154], [8.337, 8.736, 5.836], [9.822, 7.225, 9.638], [4.711, 6.505, 7.485], [3.057, 3.181, 11.221], [7.852, 10.403, 7.751], [1.797, 1.387, 12.658], [9.651, 4.77, 6.38], [9.295, 4.494, 7.953], [0.688, 6.385, 9.344], [6.132, 10.405, 5.793], [3.072, 6.178, 5.55], [5.634, 2.18, 15.03], [4.128, 8.732, 6.02], [7.008, 7.414, 7.57], [8.808, 6.131, 6.046], [6.715, 4.896, 8.335], [2.352, 7.602, 7.616], [0.644, 7.188, 12.836], [8.712, 0.802, 5.395], [4.458, 5.722, 14.844], [2.51, 1.845, 7.706], [9.026, 0.97, 9.95], [8.008, 3.019, 14.009], [10.12, 1.467, 14.504], [8.616, 1.682, 22.532], [3.092, 6.899, 18.51], [8.433, 10.429, 18.463], [4.425, 7.155, 17.037], [4.5, 10.439, 16.981], [8.585, 3.433, 20.577], [1.909, 3.46, 16.617], [7.765, 0.348, 13.834], [0.931, 8.668, 22.605], [4.458, 8.709, 19.0], [7.171, 5.04, 18.191], [1.927, 5.049, 18.636], [4.74, 5.17, 21.062], [8.619, 8.674, 22.541], [8.583, 10.422, 20.585], [1.691, 6.904, 17.103], [5.86, 3.424, 20.765], [3.37, 1.675, 22.544], [8.588, 6.932, 20.576], [4.464, 1.727, 18.908], [0.615, 6.927, 20.776], [3.175, 3.466, 18.363], [4.675, 3.52, 16.977], [9.677, 5.122, 18.889], [3.371, 8.666, 22.532], [7.329, 6.924, 22.158], [1.959, 1.508, 18.179], [9.995, 5.178, 21.063], [7.447, 2.726, 16.63], [6.941, 7.185, 16.761], [7.324, 3.428, 22.158], [3.336, 6.904, 20.584], [8.264, 6.809, 18.436], [3.204, 10.473, 18.537], [9.996, 8.673, 21.075], [3.33, 10.427, 20.587], [3.331, 3.415, 20.578], [3.369, 5.161, 22.538], [9.996, 1.676, 21.07], [0.929, 1.676, 22.6], [0.926, 5.176, 22.596], [7.327, 10.426, 22.166], [5.752, 8.736, 17.395], [9.623, 6.83, 16.969], [0.608, 3.426, 20.779], [2.08, 10.422, 22.175], [6.18, 8.671, 22.589], [0.609, 10.423, 20.792], [8.47, 3.362, 18.402], [5.612, 5.494, 16.794], [6.174, 5.175, 22.587], [9.94, 10.366, 16.93], [8.616, 5.182, 22.528], [0.609, 5.147, 17.029], [5.797, 1.592, 17.245], [7.038, 10.326, 16.849], [7.175, 1.617, 18.76], [2.079, 6.918, 22.168], [0.396, 8.473, 17.198], [1.96, 8.95, 18.402], [4.739, 1.675, 21.068], [9.701, 8.64, 18.904], [6.177, 1.681, 22.591], [9.75, 1.656, 18.818], [7.195, 8.669, 18.796], [4.747, 8.67, 21.065], [0.515, 1.693, 16.773], [5.855, 10.425, 20.781], [2.809, 7.593, 14.141], [2.08, 3.422, 22.166], [5.861, 6.92, 20.767], [4.437, 5.253, 18.831], [1.739, 0.695, 15.22], [3.256, 3.664, 14.614], [8.226, 8.741, 14.982], [5.422, 0.286, 13.401], [6.726, 4.793, 15.251], [5.358, 2.013, 11.757], [7.491, 6.006, 12.089], [0.25, 9.832, 13.01]]}, "structure_after_r2SCAN": {"cell_angstrom": [10.5, 10.5, 28.0], "elements": "Si Si Si O Si O Si O O O O Si Si Si Si O O Si O Si Si O O Si O Si O O Si O O Si O Si O Si Si O Si Si Si O O O O O O O O Si O O O O Si O O O O O O O O O O O O O O O O O O Hf Hf O O O O O O O O O Hf O O O O O O O O Hf O O O Hf O Hf O O Hf O Hf Hf Hf O O O Hf O O Hf Hf O O Hf O O Hf Hf O O O Hf Hf O O Hf Hf O Hf O O O O Hf Hf O O Hf O O O Sr Sr Sr O O Sr O", "tags": "10111100011101110101110110100110100001000111000001010100100100000101011121111211211122212221211122121122112222222211222211212111121121211212122111111111", "positions_angstrom": [[4.225, 7.096, 13.87], [4.583, 10.281, 6.32], [4.526, 6.176, 10.751], [0.693, 2.523, 10.344], [10.1, 8.352, 12.142], [8.578, 3.599, 10.24], [7.96, 3.932, 8.705], [3.571, 0.845, 5.562], [2.392, 4.998, 7.824], [0.266, 8.18, 14.854], [5.732, 6.851, 9.877], [6.728, 3.121, 14.762], [2.43, 1.911, 6.079], [2.023, 1.932, 11.054], [4.688, 3.035, 10.707], [2.847, 0.882, 10.091], [4.439, 0.126, 7.923], [1.151, 7.037, 14.078], [9.932, 1.533, 7.578], [8.685, 1.577, 13.392], [9.596, 2.361, 10.608], [4.585, 6.845, 12.232], [4.771, 2.489, 9.1], [0.814, 0.497, 13.682], [5.097, 4.626, 10.88], [3.667, 1.329, 8.724], [3.154, 6.346, 9.949], [2.744, 3.464, 5.65], [8.448, 7.494, 6.876], [8.648, 7.89, 12.668], [0.946, 5.508, 14.627], [3.612, 7.319, 6.607], [5.241, 8.273, 14.404], [7.721, 10.218, 6.138], [0.664, 5.128, 5.958], [2.115, 6.365, 8.655], [6.062, 6.389, 8.345], [9.541, 2.059, 12.142], [2.249, 4.91, 6.199], [8.604, 1.15, 8.432], [9.87, 1.815, 5.974], [9.682, 3.335, 16.497], [10.156, 8.477, 10.536], [8.654, 6.264, 10.184], [9.361, 3.34, 5.637], [0.924, 1.578, 5.509], [7.606, 2.42, 8.247], [9.434, 7.773, 8.154], [8.337, 8.736, 5.836], [9.8, 7.172, 9.597], [4.711, 6.505, 7.485], [3.092, 3.146, 11.259], [7.852, 10.403, 7.751], [1.76, 1.36, 12.588], [9.651, 4.77, 6.38], [9.295, 4.494, 7.953], [0.686, 6.356, 9.336], [6.132, 10.405, 5.793], [3.072, 6.178, 5.55], [5.489, 2.048, 14.63], [4.128, 8.732, 6.02], [7.008, 7.414, 7.57], [8.808, 6.131, 6.046], [6.715, 4.896, 8.335], [2.352, 7.602, 7.616], [0.64, 7.151, 12.534], [8.712, 0.802, 5.395], [4.263, 5.625, 14.555], [2.51, 1.845, 7.706], [9.045, 0.984, 9.947], [7.897, 2.957, 13.671], [10.023, 1.384, 14.361], [8.422, 1.574, 22.1], [2.905, 6.793, 18.106], [8.183, 10.306, 18.037], [4.219, 6.998, 16.647], [4.288, 10.359, 16.515], [8.392, 3.325, 20.145], [1.687, 3.33, 16.239], [7.77, 0.296, 13.418], [0.738, 8.56, 22.173], [4.306, 8.624, 18.53], [6.987, 4.916, 17.819], [1.755, 4.937, 18.23], [4.547, 5.063, 20.63], [8.426, 8.567, 22.109], [8.389, 10.314, 20.153], [1.484, 6.806, 16.735], [5.666, 3.316, 20.333], [3.176, 1.567, 22.112], [8.395, 6.825, 20.144], [4.3, 1.604, 18.487], [0.422, 6.819, 20.344], [2.977, 3.331, 17.95], [4.46, 3.388, 16.548], [9.5, 5.03, 18.474], [3.178, 8.558, 22.1], [7.136, 6.816, 21.726], [1.789, 1.429, 17.879], [9.802, 5.071, 20.631], [7.243, 2.661, 16.237], [6.749, 7.002, 16.357], [7.131, 3.32, 21.726], [3.143, 6.796, 20.152], [8.063, 6.716, 18.008], [3.04, 10.365, 18.101], [9.802, 8.566, 20.643], [3.137, 10.32, 20.155], [3.138, 3.307, 20.146], [3.176, 5.054, 22.106], [9.803, 1.568, 20.638], [0.736, 1.569, 22.168], [0.733, 5.069, 22.164], [7.134, 10.318, 21.734], [5.511, 8.613, 16.798], [9.43, 6.747, 16.563], [0.414, 3.318, 20.347], [1.887, 10.314, 21.743], [5.987, 8.564, 22.157], [0.416, 10.316, 20.36], [8.263, 3.276, 17.992], [5.425, 5.356, 16.434], [5.981, 5.067, 22.155], [9.688, 10.224, 16.558], [8.423, 5.075, 22.097], [0.418, 5.038, 16.654], [5.605, 1.474, 16.816], [6.829, 10.263, 16.372], [6.995, 1.505, 18.337], [1.886, 6.81, 21.737], [0.217, 8.384, 16.861], [1.785, 8.846, 18.032], [4.546, 1.568, 20.636], [9.503, 8.513, 18.52], [5.984, 1.573, 22.159], [9.582, 1.558, 18.386], [7.004, 8.579, 18.25], [4.554, 8.562, 20.633], [0.292, 1.607, 16.518], [5.662, 10.317, 20.349], [2.688, 7.597, 13.994], [1.886, 3.314, 21.734], [5.668, 6.813, 20.335], [4.26, 5.127, 18.42], [1.596, 0.48, 15.094], [3.08, 3.556, 14.227], [8.185, 8.744, 14.735], [5.428, 0.175, 13.055], [6.513, 4.69, 14.803], [5.472, 2.069, 11.664], [7.653, 5.677, 12.104], [0.155, 9.808, 12.796]]}, "run_times": ["melt and quench of 2 cells with the learned potential PET-MAD, 64 runs (152 atoms): 2,214 to 6,472 s each on 4 vCPUs (AMD EPYC, Intel Xeon).", "r²SCAN relaxation, 128 runs (152 atoms): 79 to 532 s each on 16 vCPUs (AMD EPYC, Intel Xeon).", "HSE06 single point, 4 runs (152 atoms): 392 to 471 s each on 16 vCPUs (AMD EPYC)."]}